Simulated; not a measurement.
{"series": "Ions by the loss of Cl from SnCl3X, in the gas", "what_changes": "the ligand X", "about": "These values are gathered from the members' own records, and the series may have further members that aren't given here. A pair of members is compared in the methods that have both. The methods disagree on it if two put it in opposite orders, each by more than any stated margin, and it's otherwise too close to tell if one is within that margin. Signs are counted likewise. A percentage is null where the mean size is within the margin. Agreement between methods doesn't show that they're right.", "quantities": [{"quantity": "the threshold at 0 K of dissociative attachment, with the electron on what is lost, in eV", "methods_and_checks": ["A threshold is the least energy that an electron has to bring for the parts at rest, with no barrier or resonance calculated, and a negative one means that the step gives out energy. Single points in PySCF, in a triple-zeta basis with diffuse functions (quadruple zeta for CCSD(T)), on ωB97X-D3(BJ) structures, with a shared spin–orbit shift and, unless the value is vertical, zero-point energy. A member may never have been made. Each ion has the lowest form that any start reached. Other isomers weren't searched for, and may lie lower. Thresholds of attachment aren't checked against measurements."], "members": [{"member": "e⁻ + SnCpCl3 → SnCpCl2 + Cl⁻ (X = Cp)", "ωB97M-V": 0.06, "PBE0-D3(BJ)": 0.01, "r²SCAN-D4": -0.09, "B2GP-PLYP-D3(BJ)": 0.08}, {"member": "e⁻ + Sn(allyl)Cl3 → Sn(allyl)Cl2 + Cl⁻ (X = allyl, allyl)", "ωB97M-V": 0.06, "PBE0-D3(BJ)": 0.0, "r²SCAN-D4": -0.15, "B2GP-PLYP-D3(BJ)": 0.03, "CCSD(T)": 0.17}, {"member": "e⁻ + SnHCl3 → SnHCl2 + Cl⁻ (X = H)", "ωB97M-V": 0.16, "PBE0-D3(BJ)": 0.16, "r²SCAN-D4": 0.09, "B2GP-PLYP-D3(BJ)": 0.18, "CCSD(T)": 0.24}, {"member": "e⁻ + SnMeCl3 → SnMeCl2 + Cl⁻ (X = Me)", "ωB97M-V": 0.2, "PBE0-D3(BJ)": 0.2, "r²SCAN-D4": 0.13, "B2GP-PLYP-D3(BJ)": 0.22, "CCSD(T)": 0.29}, {"member": "e⁻ + SnEtCl3 → SnEtCl2 + Cl⁻ (X = Et)", "ωB97M-V": 0.17, "PBE0-D3(BJ)": 0.16, "r²SCAN-D4": 0.08, "B2GP-PLYP-D3(BJ)": 0.18, "CCSD(T)": 0.24}, {"member": "e⁻ + Sn(nBu)Cl3 → Sn(nBu)Cl2 + Cl⁻ (X = nBu, butyl)", "ωB97M-V": 0.21, "PBE0-D3(BJ)": 0.2, "r²SCAN-D4": 0.14, "B2GP-PLYP-D3(BJ)": 0.23}, {"member": "e⁻ + Sn(CH2tBu)Cl3 → Sn(CH2tBu)Cl2 + Cl⁻ (X = CH2tBu, neopentyl)", "ωB97M-V": 0.19, "PBE0-D3(BJ)": 0.17, "r²SCAN-D4": 0.09, "B2GP-PLYP-D3(BJ)": 0.19}, {"member": "e⁻ + Sn(CH2SiMe3)Cl3 → Sn(CH2SiMe3)Cl2 + Cl⁻ (X = CH2SiMe3, trimethylsilylmethyl)", "ωB97M-V": 0.19, "PBE0-D3(BJ)": 0.18, "r²SCAN-D4": 0.1, "B2GP-PLYP-D3(BJ)": 0.2}, {"member": "e⁻ + Sn(CH2Ph)Cl3 → Sn(CH2Ph)Cl2 + Cl⁻ (X = CH2Ph, benzyl)", "ωB97M-V": 0.1, "PBE0-D3(BJ)": 0.05, "r²SCAN-D4": -0.05, "B2GP-PLYP-D3(BJ)": 0.11}, {"member": "e⁻ + SnPhCl3 → SnPhCl2 + Cl⁻ (X = Ph)", "ωB97M-V": 0.18, "PBE0-D3(BJ)": 0.17, "r²SCAN-D4": 0.09, "B2GP-PLYP-D3(BJ)": 0.19}, {"member": "e⁻ + Sn(SiMe3)Cl3 → Sn(SiMe3)Cl2 + Cl⁻ (X = SiMe3, trimethylsilyl)", "ωB97M-V": 0.16, "PBE0-D3(BJ)": 0.15, "r²SCAN-D4": 0.09, "B2GP-PLYP-D3(BJ)": 0.16}, {"member": "e⁻ + Sn(SiCl3)Cl3 → Sn(SiCl3)Cl2 + Cl⁻ (X = SiCl3, trichlorosilyl)", "ωB97M-V": 0.05, "PBE0-D3(BJ)": 0.04, "r²SCAN-D4": -0.02, "B2GP-PLYP-D3(BJ)": 0.07}, {"member": "e⁻ + Sn(GeH3)Cl3 → Sn(GeH3)Cl2 + Cl⁻ (X = GeH3, germyl)", "ωB97M-V": 0.1, "PBE0-D3(BJ)": 0.1, "r²SCAN-D4": 0.04, "B2GP-PLYP-D3(BJ)": 0.12, "CCSD(T)": 0.18}, {"member": "e⁻ + SnFCl3 → SnFCl2 + Cl⁻ (X = F)", "ωB97M-V": -0.02, "PBE0-D3(BJ)": -0.03, "r²SCAN-D4": -0.09, "B2GP-PLYP-D3(BJ)": -0.01, "CCSD(T)": 0.09}, {"member": "e⁻ + SnCl4 → SnCl3 + Cl⁻ (X = Cl)", "ωB97M-V": -0.03, "PBE0-D3(BJ)": -0.04, "r²SCAN-D4": -0.11, "B2GP-PLYP-D3(BJ)": -0.02, "CCSD(T)": 0.07}, {"member": "e⁻ + SnCl3Br → SnCl2Br + Cl⁻ (X = Br)", "ωB97M-V": -0.05, "PBE0-D3(BJ)": -0.07, "r²SCAN-D4": -0.14, "B2GP-PLYP-D3(BJ)": -0.05, "CCSD(T)": 0.04}, {"member": "e⁻ + SnCl3I → SnCl2I + Cl⁻ (X = I)", "ωB97M-V": -0.09, "PBE0-D3(BJ)": -0.11, "r²SCAN-D4": -0.18, "B2GP-PLYP-D3(BJ)": -0.09, "CCSD(T)": -0.01}, {"member": "e⁻ + SnCl3(NCO) → SnCl2(NCO) + Cl⁻ (X = NCO, isocyanato)", "ωB97M-V": 0.01, "PBE0-D3(BJ)": -0.01, "r²SCAN-D4": -0.09, "B2GP-PLYP-D3(BJ)": 0.02, "CCSD(T)": 0.11}, {"member": "e⁻ + SnCl3(NH2) → SnCl2(NH2) + Cl⁻ (X = NH2, amido)", "ωB97M-V": 0.03, "PBE0-D3(BJ)": -0.01, "r²SCAN-D4": -0.1, "B2GP-PLYP-D3(BJ)": 0.03, "CCSD(T)": 0.11}, {"member": "e⁻ + SnCl3(NHMe) → SnCl2(NHMe) + Cl⁻ (X = NHMe, methylamido)", "ωB97M-V": -0.03, "PBE0-D3(BJ)": -0.09, "r²SCAN-D4": -0.2, "B2GP-PLYP-D3(BJ)": -0.04, "CCSD(T)": 0.06}, {"member": "e⁻ + SnCl3(NHtBu) → SnCl2(NHtBu) + Cl⁻ (X = NHtBu, tert-butylamido)", "ωB97M-V": 0.02, "PBE0-D3(BJ)": -0.04, "r²SCAN-D4": -0.15, "B2GP-PLYP-D3(BJ)": 0.0}, {"member": "e⁻ + SnCl3(NMe2) → SnCl2(NMe2) + Cl⁻ (X = NMe2, dimethylamido)", "ωB97M-V": -0.29, "PBE0-D3(BJ)": -0.34, "r²SCAN-D4": -0.48, "B2GP-PLYP-D3(BJ)": -0.29, "CCSD(T)": -0.16}, {"member": "e⁻ + SnCl3(NEtMe) → SnCl2(NEtMe) + Cl⁻ (X = NEtMe, ethylmethylamido)", "ωB97M-V": -0.28, "PBE0-D3(BJ)": -0.32, "r²SCAN-D4": -0.46, "B2GP-PLYP-D3(BJ)": -0.29}, {"member": "e⁻ + SnCl3(NEt2) → SnCl2(NEt2) + Cl⁻ (X = NEt2, diethylamido)", "ωB97M-V": -0.25, "PBE0-D3(BJ)": -0.3, "r²SCAN-D4": -0.43, "B2GP-PLYP-D3(BJ)": -0.25}, {"member": "e⁻ + SnCl3(NiPr2) → SnCl2(NiPr2) + Cl⁻ (X = NiPr2, diisopropylamido)", "ωB97M-V": -0.23, "PBE0-D3(BJ)": -0.3, "r²SCAN-D4": -0.44, "B2GP-PLYP-D3(BJ)": -0.25}, {"member": "e⁻ + SnCl3(NC4H8) → SnCl2(NC4H8) + Cl⁻ (X = NC4H8, pyrrolidino)", "ωB97M-V": -0.42, "PBE0-D3(BJ)": -0.45, "r²SCAN-D4": -0.59, "B2GP-PLYP-D3(BJ)": -0.39}, {"member": "e⁻ + SnCl3(NSi2H6) → SnCl2(NSi2H6) + Cl⁻ (X = NSi2H6, disilylamido)", "ωB97M-V": 0.06, "PBE0-D3(BJ)": 0.05, "r²SCAN-D4": -0.05, "B2GP-PLYP-D3(BJ)": 0.08, "CCSD(T)": 0.14}, {"member": "e⁻ + SnCl3(OH) → SnCl2(OH) + Cl⁻ (X = OH, hydroxo)", "ωB97M-V": 0.02, "PBE0-D3(BJ)": 0.01, "r²SCAN-D4": -0.07, "B2GP-PLYP-D3(BJ)": 0.03, "CCSD(T)": 0.12}, {"member": "e⁻ + SnCl3(OMe) → SnCl2(OMe) + Cl⁻ (X = OMe, methoxo)", "ωB97M-V": 0.01, "PBE0-D3(BJ)": -0.02, "r²SCAN-D4": -0.1, "B2GP-PLYP-D3(BJ)": 0.02, "CCSD(T)": 0.11}, {"member": "e⁻ + SnCl3(OEt) → SnCl2(OEt) + Cl⁻ (X = OEt, ethoxo)", "ωB97M-V": 0.02, "PBE0-D3(BJ)": -0.01, "r²SCAN-D4": -0.09, "B2GP-PLYP-D3(BJ)": 0.02, "CCSD(T)": 0.11}, {"member": "e⁻ + SnCl3(OiPr) → SnCl2(OiPr) + Cl⁻ (X = OiPr, isopropoxo)", "ωB97M-V": 0.03, "PBE0-D3(BJ)": 0.0, "r²SCAN-D4": -0.08, "B2GP-PLYP-D3(BJ)": 0.03}, {"member": "e⁻ + SnCl3(OtBu) → SnCl2(OtBu) + Cl⁻ (X = OtBu, tert-butoxo)", "ωB97M-V": 0.04, "PBE0-D3(BJ)": 0.01, "r²SCAN-D4": -0.07, "B2GP-PLYP-D3(BJ)": 0.05}, {"member": "e⁻ + SnCl3(OCH2CF3) → SnCl2(OCH2CF3) + Cl⁻ (X = OCH2CF3, 2,2,2-trifluoroethoxo)", "ωB97M-V": -0.04, "PBE0-D3(BJ)": -0.07, "r²SCAN-D4": -0.14, "B2GP-PLYP-D3(BJ)": -0.03}, {"member": "e⁻ + SnCl3(OPh) → SnCl2(OPh) + Cl⁻ (X = OPh, phenoxo)", "note": "In the reference determinant of B2GP-PLYP-D3(BJ), SnCl2(OPh) is a mixture of spins (⟨S²⟩ is 0.92, against 0.75 for a pure doublet), which makes B2GP-PLYP-D3(BJ) less sure.", "ωB97M-V": -0.27, "PBE0-D3(BJ)": -0.25, "r²SCAN-D4": -0.31, "B2GP-PLYP-D3(BJ)": -0.13}, {"member": "e⁻ + SnCl3(OSiH3) → SnCl2(OSiH3) + Cl⁻ (X = OSiH3, siloxo)", "ωB97M-V": 0.02, "PBE0-D3(BJ)": 0.01, "r²SCAN-D4": -0.06, "B2GP-PLYP-D3(BJ)": 0.04, "CCSD(T)": 0.12}, {"member": "e⁻ + SnCl3(OSiMe3) → SnCl2(OSiMe3) + Cl⁻ (X = OSiMe3, trimethylsiloxo)", "ωB97M-V": 0.05, "PBE0-D3(BJ)": 0.04, "r²SCAN-D4": -0.04, "B2GP-PLYP-D3(BJ)": 0.07}, {"member": "e⁻ + SnCl3(SMe) → SnCl2(SMe) + Cl⁻ (X = SMe, methanethiolato)", "ωB97M-V": 0.01, "PBE0-D3(BJ)": -0.02, "r²SCAN-D4": -0.1, "B2GP-PLYP-D3(BJ)": 0.0, "CCSD(T)": 0.08}, {"member": "e⁻ + SnCl3(StBu) → SnCl2(StBu) + Cl⁻ (X = StBu, tert-butanethiolato)", "ωB97M-V": 0.04, "PBE0-D3(BJ)": 0.01, "r²SCAN-D4": -0.06, "B2GP-PLYP-D3(BJ)": 0.03}, {"member": "e⁻ + SnCl3(O2CH) → SnCl2(O2CH) + Cl⁻ (X = O2CH, formato)", "ωB97M-V": -0.08, "PBE0-D3(BJ)": -0.11, "r²SCAN-D4": -0.16, "B2GP-PLYP-D3(BJ)": -0.06, "CCSD(T)": 0.03}, {"member": "e⁻ + SnCl3(OAc) → SnCl2(OAc) + Cl⁻ (X = OAc, acetato)", "ωB97M-V": -0.06, "PBE0-D3(BJ)": -0.08, "r²SCAN-D4": -0.13, "B2GP-PLYP-D3(BJ)": -0.04}, {"member": "e⁻ + SnCl3(acac) → SnCl2(acac) + Cl⁻ (X = acac, acetylacetonato)", "ωB97M-V": -0.08, "PBE0-D3(BJ)": -0.1, "r²SCAN-D4": -0.14, "B2GP-PLYP-D3(BJ)": -0.06}, {"member": "e⁻ + SnCl3(hfac) → SnCl2(hfac) + Cl⁻ (X = hfac, hexafluoroacetylacetonato)", "ωB97M-V": -0.17, "PBE0-D3(BJ)": -0.18, "r²SCAN-D4": -0.24, "B2GP-PLYP-D3(BJ)": -0.15}, {"member": "e⁻ + SnCl3(dmae) → SnCl2(dmae) + Cl⁻ (X = dmae, 2-dimethylaminoethoxo)", "ωB97M-V": 0.03, "PBE0-D3(BJ)": 0.01, "r²SCAN-D4": -0.03, "B2GP-PLYP-D3(BJ)": 0.04}], "agreement": {"margin": 0.05, "all methods": {"on_each_member's_sign": {"agree": 16, "disagree": 12, "too_close_to_tell": 15}, "on_each_pair's_order": {"agree": 586, "disagree": 3, "too_close_to_tell": 314}}, "PBE0-D3(BJ) against ωB97M-V": {"on_each_member's_sign": {"agree": 20, "disagree": 0, "too_close_to_tell": 23}, "on_each_pair's_order": {"agree": 636, "disagree": 0, "too_close_to_tell": 267}, "mean_difference": -0.0244, "mean_absolute_difference_as_percent_of_the_mean_size": 23.6, "mean_absolute_difference_in_changes_between_members_as_percent_of_their_mean_size": 13.5}, "r²SCAN-D4 against ωB97M-V": {"on_each_member's_sign": {"agree": 19, "disagree": 2, "too_close_to_tell": 22}, "on_each_pair's_order": {"agree": 593, "disagree": 1, "too_close_to_tell": 309}, "mean_difference": -0.107, "mean_absolute_difference_as_percent_of_the_mean_size": 100.2, "mean_absolute_difference_in_changes_between_members_as_percent_of_their_mean_size": 30.1}, "B2GP-PLYP-D3(BJ) against ωB97M-V": {"on_each_member's_sign": {"agree": 22, "disagree": 0, "too_close_to_tell": 21}, "on_each_pair's_order": {"agree": 641, "disagree": 0, "too_close_to_tell": 262}, "mean_difference": 0.0102, "mean_absolute_difference_as_percent_of_the_mean_size": 14.3, "mean_absolute_difference_in_changes_between_members_as_percent_of_their_mean_size": 12.6}, "CCSD(T) against ωB97M-V": {"on_each_member's_sign": {"agree": 7, "disagree": 0, "too_close_to_tell": 13}, "on_each_pair's_order": {"agree": 114, "disagree": 0, "too_close_to_tell": 76}, "mean_difference": 0.093, "mean_absolute_difference_as_percent_of_the_mean_size": 127.4, "mean_absolute_difference_in_changes_between_members_as_percent_of_their_mean_size": 15.2}}}, {"quantity": "the threshold at 0 K of dissociative ionisation, in eV", "methods_and_checks": ["A threshold is the least energy that an electron has to bring for the parts at rest, with no barrier or resonance calculated, and a negative one means that the step gives out energy. Single points in PySCF, in a triple-zeta basis with diffuse functions (quadruple zeta for CCSD(T)), on ωB97X-D3(BJ) structures, with a shared spin–orbit shift and, unless the value is vertical, zero-point energy. A member may never have been made. Each ion has the lowest form that any start reached. Other isomers weren't searched for, and may lie lower. The check that follows covers only the members that are marked as within it. On 16 measured thresholds of dissociative ionisation (of halomethanes, three hydrides and three carbonyls), ωB97M-V is off by a mean of 0.25 eV (2.1%), which passes the limit of 3% that was set beforehand, as do its trends."], "members": [{"member": "e⁻ + SnCpCl3 → SnCpCl2⁺ + Cl + 2 e⁻ (X = Cp)", "ωB97M-V": 11.03, "PBE0-D3(BJ)": 10.89, "r²SCAN-D4": 10.92, "B2GP-PLYP-D3(BJ)": 10.91}, {"member": "e⁻ + Sn(allyl)Cl3 → Sn(allyl)Cl2⁺ (rearranged) + Cl + 2 e⁻ (X = allyl, allyl)", "note": "Sn(allyl)Cl2⁺ has 1 new C–Cl contact at a bonding distance (1.82 Å). So this value isn't comparable with an intact ion's.", "ωB97M-V": 10.77, "PBE0-D3(BJ)": 10.72, "r²SCAN-D4": 10.86, "B2GP-PLYP-D3(BJ)": 10.66, "CCSD(T)": 10.86}, {"member": "e⁻ + SnHCl3 → SnHCl2⁺ + Cl + 2 e⁻ (X = H)", "ωB97M-V": 11.95, "PBE0-D3(BJ)": 11.92, "r²SCAN-D4": 11.99, "B2GP-PLYP-D3(BJ)": 11.9, "CCSD(T)": 11.97}, {"member": "e⁻ + SnMeCl3 → SnMeCl2⁺ + Cl + 2 e⁻ (X = Me)", "ωB97M-V": 11.57, "PBE0-D3(BJ)": 11.51, "r²SCAN-D4": 11.58, "B2GP-PLYP-D3(BJ)": 11.5, "CCSD(T)": 11.59}, {"member": "e⁻ + SnEtCl3 → SnEtCl2⁺ + Cl + 2 e⁻ (X = Et)", "ωB97M-V": 11.42, "PBE0-D3(BJ)": 11.34, "r²SCAN-D4": 11.39, "B2GP-PLYP-D3(BJ)": 11.34, "CCSD(T)": 11.43}, {"member": "e⁻ + Sn(nBu)Cl3 → Sn(nBu)Cl2⁺ + Cl + 2 e⁻ (X = nBu, butyl)", "ωB97M-V": 11.07, "PBE0-D3(BJ)": 10.97, "r²SCAN-D4": 11.03, "B2GP-PLYP-D3(BJ)": 11.02}, {"member": "e⁻ + Sn(CH2tBu)Cl3 → Sn(CH2tBu)Cl2⁺ + Cl + 2 e⁻ (X = CH2tBu, neopentyl)", "ωB97M-V": 11.12, "PBE0-D3(BJ)": 11.03, "r²SCAN-D4": 11.06, "B2GP-PLYP-D3(BJ)": 11.04}, {"member": "e⁻ + Sn(CH2SiMe3)Cl3 → Sn(CH2SiMe3)Cl2⁺ + Cl + 2 e⁻ (X = CH2SiMe3, trimethylsilylmethyl)", "ωB97M-V": 11.08, "PBE0-D3(BJ)": 11.0, "r²SCAN-D4": 11.05, "B2GP-PLYP-D3(BJ)": 11.03}, {"member": "e⁻ + Sn(CH2Ph)Cl3 → Sn(CH2Ph)Cl2⁺ + Cl + 2 e⁻ (X = CH2Ph, benzyl)", "ωB97M-V": 11.18, "PBE0-D3(BJ)": 11.03, "r²SCAN-D4": 11.04, "B2GP-PLYP-D3(BJ)": 11.03}, {"member": "e⁻ + SnPhCl3 → SnPhCl2⁺ + Cl + 2 e⁻ (X = Ph)", "ωB97M-V": 11.19, "PBE0-D3(BJ)": 11.08, "r²SCAN-D4": 11.13, "B2GP-PLYP-D3(BJ)": 11.08}, {"member": "e⁻ + Sn(SiMe3)Cl3 → Sn(SiMe3)Cl2⁺ + Cl + 2 e⁻ (X = SiMe3, trimethylsilyl)", "ωB97M-V": 10.69, "PBE0-D3(BJ)": 10.64, "r²SCAN-D4": 10.69, "B2GP-PLYP-D3(BJ)": 10.62}, {"member": "e⁻ + Sn(SiCl3)Cl3 → Sn(SiCl3)Cl2⁺ + Cl + 2 e⁻ (X = SiCl3, trichlorosilyl)", "ωB97M-V": 11.41, "PBE0-D3(BJ)": 11.35, "r²SCAN-D4": 11.38, "B2GP-PLYP-D3(BJ)": 11.33}, {"member": "e⁻ + Sn(GeH3)Cl3 → Sn(GeH3)Cl2⁺ + Cl + 2 e⁻ (X = GeH3, germyl)", "ωB97M-V": 11.2, "PBE0-D3(BJ)": 11.16, "r²SCAN-D4": 11.23, "B2GP-PLYP-D3(BJ)": 11.13, "CCSD(T)": 11.24}, {"member": "e⁻ + SnFCl3 → SnFCl2⁺ + Cl + 2 e⁻ (X = F)", "ωB97M-V": 12.61, "PBE0-D3(BJ)": 12.56, "r²SCAN-D4": 12.63, "B2GP-PLYP-D3(BJ)": 12.56, "CCSD(T)": 12.62}, {"member": "e⁻ + SnCl4 → SnCl3⁺ + Cl + 2 e⁻ (X = Cl)", "ωB97M-V": 12.23, "PBE0-D3(BJ)": 12.17, "r²SCAN-D4": 12.24, "B2GP-PLYP-D3(BJ)": 12.17, "CCSD(T)": 12.23}, {"member": "e⁻ + SnCl3Br → SnCl2Br⁺ + Cl + 2 e⁻ (X = Br)", "ωB97M-V": 12.05, "PBE0-D3(BJ)": 11.99, "r²SCAN-D4": 12.06, "B2GP-PLYP-D3(BJ)": 11.98, "CCSD(T)": 12.05}, {"member": "e⁻ + SnCl3I → SnCl2I⁺ + Cl + 2 e⁻ (X = I)", "ωB97M-V": 11.8, "PBE0-D3(BJ)": 11.72, "r²SCAN-D4": 11.78, "B2GP-PLYP-D3(BJ)": 11.69, "CCSD(T)": 11.76}, {"member": "e⁻ + SnCl3(NCO) → SnCl2(NCO)⁺ + Cl + 2 e⁻ (X = NCO, isocyanato)", "ωB97M-V": 12.21, "PBE0-D3(BJ)": 12.15, "r²SCAN-D4": 12.21, "B2GP-PLYP-D3(BJ)": 12.15, "CCSD(T)": 12.22}, {"member": "e⁻ + SnCl3(NH2) → SnCl2(NH2)⁺ + Cl + 2 e⁻ (X = NH2, amido)", "ωB97M-V": 11.61, "PBE0-D3(BJ)": 11.56, "r²SCAN-D4": 11.63, "B2GP-PLYP-D3(BJ)": 11.54, "CCSD(T)": 11.62}, {"member": "e⁻ + SnCl3(NHMe) → SnCl2(NHMe)⁺ + Cl + 2 e⁻ (X = NHMe, methylamido)", "ωB97M-V": 11.42, "PBE0-D3(BJ)": 11.34, "r²SCAN-D4": 11.41, "B2GP-PLYP-D3(BJ)": 11.32, "CCSD(T)": 11.4}, {"member": "e⁻ + SnCl3(NHtBu) → SnCl2(NHtBu)⁺ + Cl + 2 e⁻ (X = NHtBu, tert-butylamido)", "ωB97M-V": 11.28, "PBE0-D3(BJ)": 11.17, "r²SCAN-D4": 11.22, "B2GP-PLYP-D3(BJ)": 11.16}, {"member": "e⁻ + SnCl3(NMe2) → SnCl2(NMe2)⁺ (rearranged) + Cl + 2 e⁻ (X = NMe2, dimethylamido)", "note": "SnCl2(NMe2)⁺ has 1 new Cl–N contact at a bonding distance (1.75 Å). So this value isn't comparable with an intact ion's. In ωB97M-V the form found of SnCl2(NMe2)⁺ lies 1.09 eV above SnCl2 and NMe2⁺ (rearranged), so it's at best metastable, and a loose complex of those would be lower.", "ωB97M-V": 11.17, "PBE0-D3(BJ)": 11.14, "r²SCAN-D4": 11.23, "B2GP-PLYP-D3(BJ)": 11.05, "CCSD(T)": 11.21}, {"member": "e⁻ + SnCl3(NEtMe) → SnCl2(NEtMe)⁺ (rearranged) + Cl + 2 e⁻ (X = NEtMe, ethylmethylamido)", "note": "SnCl2(NEtMe)⁺ has 1 new Cl–N contact at a bonding distance (1.75 Å). So this value isn't comparable with an intact ion's. In ωB97M-V the form found of SnCl2(NEtMe)⁺ lies 1.61 eV above SnCl2 and NEtMe⁺ (rearranged), so it's at best metastable, and a loose complex of those would be lower.", "ωB97M-V": 11.14, "PBE0-D3(BJ)": 11.1, "r²SCAN-D4": 11.18, "B2GP-PLYP-D3(BJ)": 11.02}, {"member": "e⁻ + SnCl3(NEt2) → SnCl2(NEt2)⁺ (as loosely held pieces) + Cl + 2 e⁻ (X = NEt2, diethylamido)", "note": "SnCl2(NEt2)⁺ has 1 stretched or broken Sn–N bond (4.79 Å), 1 stretched or broken C–C bond (2.40 Å) and 1 new C–N contact at a bonding distance (1.47 Å). Without the long bonds, its pieces are SnCl2 (Hirshfeld charge +0.12) and C4H10N (Hirshfeld charge +0.88). So this value isn't comparable with an intact ion's.", "ωB97M-V": 9.33, "PBE0-D3(BJ)": 9.35, "r²SCAN-D4": 9.4, "B2GP-PLYP-D3(BJ)": 9.22}, {"member": "e⁻ + SnCl3(NiPr2) → SnCl2(NiPr2)⁺ (as loosely held pieces) + Cl + 2 e⁻ (X = NiPr2, diisopropylamido)", "note": "SnCl2(NiPr2)⁺ has 1 stretched or broken Sn–N bond (5.15 Å), 1 stretched or broken C–C bond (2.38 Å) and 1 new C–N contact at a bonding distance (1.47 Å). Without the long bonds, its pieces are SnCl2 (Hirshfeld charge +0.12) and C6H14N (Hirshfeld charge +0.88). So this value isn't comparable with an intact ion's.", "ωB97M-V": 8.97, "PBE0-D3(BJ)": 8.93, "r²SCAN-D4": 8.98, "B2GP-PLYP-D3(BJ)": 8.86}, {"member": "e⁻ + SnCl3(NC4H8) → SnCl2(NC4H8)⁺ (rearranged) + Cl + 2 e⁻ (X = NC4H8, pyrrolidino)", "note": "SnCl2(NC4H8)⁺ has 1 new Cl–N contact at a bonding distance (1.76 Å). So this value isn't comparable with an intact ion's.", "ωB97M-V": 11.04, "PBE0-D3(BJ)": 11.01, "r²SCAN-D4": 11.09, "B2GP-PLYP-D3(BJ)": 10.94}, {"member": "e⁻ + SnCl3(NSi2H6) → SnCl2(NSi2H6)⁺ + Cl + 2 e⁻ (X = NSi2H6, disilylamido)", "ωB97M-V": 11.55, "PBE0-D3(BJ)": 11.48, "r²SCAN-D4": 11.54, "B2GP-PLYP-D3(BJ)": 11.45, "CCSD(T)": 11.52}, {"member": "e⁻ + SnCl3(OH) → SnCl2(OH)⁺ + Cl + 2 e⁻ (X = OH, hydroxo)", "ωB97M-V": 12.09, "PBE0-D3(BJ)": 12.03, "r²SCAN-D4": 12.09, "B2GP-PLYP-D3(BJ)": 12.02, "CCSD(T)": 12.1}, {"member": "e⁻ + SnCl3(OMe) → SnCl2(OMe)⁺ + Cl + 2 e⁻ (X = OMe, methoxo)", "ωB97M-V": 11.92, "PBE0-D3(BJ)": 11.85, "r²SCAN-D4": 11.89, "B2GP-PLYP-D3(BJ)": 11.82, "CCSD(T)": 11.9}, {"member": "e⁻ + SnCl3(OEt) → SnCl2(OEt)⁺ + Cl + 2 e⁻ (X = OEt, ethoxo)", "note": "In ωB97M-V the form found of SnCl2(OEt)⁺ lies 0.66 eV above SnCl2 and OEt⁺ (rearranged), so it's at best metastable, and a loose complex of those would be lower.", "ωB97M-V": 11.81, "PBE0-D3(BJ)": 11.72, "r²SCAN-D4": 11.76, "B2GP-PLYP-D3(BJ)": 11.71, "CCSD(T)": 11.79}, {"member": "e⁻ + SnCl3(OiPr) → SnCl2(OiPr)⁺ + Cl + 2 e⁻ (X = OiPr, isopropoxo)", "note": "In ωB97M-V the form found of SnCl2(OiPr)⁺ lies 1.14 eV above SnCl2 and OiPr⁺ (rearranged), so it's at best metastable, and a loose complex of those would be lower.", "ωB97M-V": 11.7, "PBE0-D3(BJ)": 11.6, "r²SCAN-D4": 11.63, "B2GP-PLYP-D3(BJ)": 11.59}, {"member": "e⁻ + SnCl3(OtBu) → SnCl2(OtBu)⁺ + Cl + 2 e⁻ (X = OtBu, tert-butoxo)", "note": "In ωB97M-V the form found of SnCl2(OtBu)⁺ lies 0.76 eV above SnCl2 and OtBu⁺ (rearranged), so it's at best metastable, and a loose complex of those would be lower.", "ωB97M-V": 11.63, "PBE0-D3(BJ)": 11.52, "r²SCAN-D4": 11.54, "B2GP-PLYP-D3(BJ)": 11.51}, {"member": "e⁻ + SnCl3(OCH2CF3) → SnCl2(OCH2CF3)⁺ (rearranged) + Cl + 2 e⁻ (X = OCH2CF3, 2,2,2-trifluoroethoxo)", "note": "SnCl2(OCH2CF3)⁺ has 1 new Sn–F contact at a bonding distance (2.20 Å). So this value isn't comparable with an intact ion's.", "ωB97M-V": 11.71, "PBE0-D3(BJ)": 11.69, "r²SCAN-D4": 11.67, "B2GP-PLYP-D3(BJ)": 11.69}, {"member": "e⁻ + SnCl3(OPh) → SnCl2(OPh)⁺ (rearranged) + Cl + 2 e⁻ (X = OPh, phenoxo)", "note": "SnCl2(OPh)⁺ has 1 new Cl–C contact at a bonding distance (1.79 Å). So this value isn't comparable with an intact ion's.", "ωB97M-V": 10.82, "PBE0-D3(BJ)": 10.8, "r²SCAN-D4": 10.93, "B2GP-PLYP-D3(BJ)": 10.8}, {"member": "e⁻ + SnCl3(OSiH3) → SnCl2(OSiH3)⁺ + Cl + 2 e⁻ (X = OSiH3, siloxo)", "ωB97M-V": 12.03, "PBE0-D3(BJ)": 11.96, "r²SCAN-D4": 12.03, "B2GP-PLYP-D3(BJ)": 11.95, "CCSD(T)": 12.02}, {"member": "e⁻ + SnCl3(OSiMe3) → SnCl2(OSiMe3)⁺ (rearranged) + Cl + 2 e⁻ (X = OSiMe3, trimethylsiloxo)", "note": "SnCl2(OSiMe3)⁺ has 1 stretched or broken Si–C bond (4.90 Å) and 1 new Sn–C contact at a bonding distance (2.09 Å). So this value isn't comparable with an intact ion's.", "ωB97M-V": 10.33, "PBE0-D3(BJ)": 10.33, "r²SCAN-D4": 10.4, "B2GP-PLYP-D3(BJ)": 10.27}, {"member": "e⁻ + SnCl3(SMe) → SnCl2(SMe)⁺ + Cl + 2 e⁻ (X = SMe, methanethiolato)", "ωB97M-V": 11.45, "PBE0-D3(BJ)": 11.37, "r²SCAN-D4": 11.41, "B2GP-PLYP-D3(BJ)": 11.36, "CCSD(T)": 11.45}, {"member": "e⁻ + SnCl3(StBu) → SnCl2(StBu)⁺ + Cl + 2 e⁻ (X = StBu, tert-butanethiolato)", "ωB97M-V": 11.2, "PBE0-D3(BJ)": 11.09, "r²SCAN-D4": 11.13, "B2GP-PLYP-D3(BJ)": 11.08}, {"member": "e⁻ + SnCl3(O2CH) → SnCl2(O2CH)⁺ + Cl + 2 e⁻ (X = O2CH, formato)", "ωB97M-V": 11.42, "PBE0-D3(BJ)": 11.38, "r²SCAN-D4": 11.47, "B2GP-PLYP-D3(BJ)": 11.38, "CCSD(T)": 11.41}, {"member": "e⁻ + SnCl3(OAc) → SnCl2(OAc)⁺ + Cl + 2 e⁻ (X = OAc, acetato)", "ωB97M-V": 11.13, "PBE0-D3(BJ)": 11.08, "r²SCAN-D4": 11.16, "B2GP-PLYP-D3(BJ)": 11.1}, {"member": "e⁻ + SnCl3(acac) → SnCl2(acac)⁺ + Cl + 2 e⁻ (X = acac, acetylacetonato)", "ωB97M-V": 10.12, "PBE0-D3(BJ)": 10.05, "r²SCAN-D4": 10.15, "B2GP-PLYP-D3(BJ)": 10.05}, {"member": "e⁻ + SnCl3(hfac) → SnCl2(hfac)⁺ + Cl + 2 e⁻ (X = hfac, hexafluoroacetylacetonato)", "ωB97M-V": 10.92, "PBE0-D3(BJ)": 10.86, "r²SCAN-D4": 10.95, "B2GP-PLYP-D3(BJ)": 10.87}, {"member": "e⁻ + SnCl3(dmae) → SnCl2(dmae)⁺ + Cl + 2 e⁻ (X = dmae, 2-dimethylaminoethoxo)", "ωB97M-V": 10.1, "PBE0-D3(BJ)": 10.04, "r²SCAN-D4": 10.14, "B2GP-PLYP-D3(BJ)": 10.01}], "agreement": {"margin": 0.05, "all methods": {"on_each_member's_sign": {"agree": 43, "disagree": 0}, "on_each_pair's_order": {"agree": 819, "disagree": 1, "too_close_to_tell": 83}}, "PBE0-D3(BJ) against ωB97M-V": {"on_each_member's_sign": {"agree": 43, "disagree": 0}, "on_each_pair's_order": {"agree": 837, "disagree": 0, "too_close_to_tell": 66}, "mean_difference": -0.0649, "mean_absolute_difference_as_percent_of_the_mean_size": 0.6, "mean_absolute_difference_in_changes_between_members_as_percent_of_their_mean_size": 5.0}, "r²SCAN-D4 against ωB97M-V": {"on_each_member's_sign": {"agree": 43, "disagree": 0}, "on_each_pair's_order": {"agree": 831, "disagree": 0, "too_close_to_tell": 72}, "mean_difference": -0.00395, "mean_absolute_difference_as_percent_of_the_mean_size": 0.4, "mean_absolute_difference_in_changes_between_members_as_percent_of_their_mean_size": 7.9}, "B2GP-PLYP-D3(BJ) against ωB97M-V": {"on_each_member's_sign": {"agree": 43, "disagree": 0}, "on_each_pair's_order": {"agree": 832, "disagree": 0, "too_close_to_tell": 71}, "mean_difference": -0.0828, "mean_absolute_difference_as_percent_of_the_mean_size": 0.7, "mean_absolute_difference_in_changes_between_members_as_percent_of_their_mean_size": 4.6}, "CCSD(T) against ωB97M-V": {"on_each_member's_sign": {"agree": 20, "disagree": 0}, "on_each_pair's_order": {"agree": 175, "disagree": 0, "too_close_to_tell": 15}, "mean_difference": 0.0055, "mean_absolute_difference_as_percent_of_the_mean_size": 0.2, "mean_absolute_difference_in_changes_between_members_as_percent_of_their_mean_size": 6.2}}}, {"quantity": "the threshold at 0 K of dissociative attachment, with the electron on what remains, in eV", "methods_and_checks": ["A threshold is the least energy that an electron has to bring for the parts at rest, with no barrier or resonance calculated, and a negative one means that the step gives out energy. Single points in PySCF, in a triple-zeta basis with diffuse functions (quadruple zeta for CCSD(T)), on ωB97X-D3(BJ) structures, with a shared spin–orbit shift and, unless the value is vertical, zero-point energy. A member may never have been made. Each ion has the lowest form that any start reached. Other isomers weren't searched for, and may lie lower. Thresholds of attachment aren't checked against measurements."], "members": [{"member": "e⁻ + SnCpCl3 → SnCpCl2⁻ + Cl (X = Cp)", "ωB97M-V": -0.11, "PBE0-D3(BJ)": -0.09, "r²SCAN-D4": -0.11, "B2GP-PLYP-D3(BJ)": -0.21}, {"member": "e⁻ + Sn(allyl)Cl3 → Sn(allyl)Cl2⁻ + Cl (X = allyl, allyl)", "ωB97M-V": 0.42, "PBE0-D3(BJ)": 0.44, "r²SCAN-D4": 0.42, "B2GP-PLYP-D3(BJ)": 0.34, "CCSD(T)": 0.4}, {"member": "e⁻ + SnHCl3 → SnHCl2⁻ + Cl (X = H)", "ωB97M-V": 0.49, "PBE0-D3(BJ)": 0.51, "r²SCAN-D4": 0.52, "B2GP-PLYP-D3(BJ)": 0.42, "CCSD(T)": 0.48}, {"member": "e⁻ + SnMeCl3 → SnMeCl2⁻ + Cl (X = Me)", "ωB97M-V": 0.66, "PBE0-D3(BJ)": 0.71, "r²SCAN-D4": 0.7, "B2GP-PLYP-D3(BJ)": 0.59, "CCSD(T)": 0.64}, {"member": "e⁻ + SnEtCl3 → SnEtCl2⁻ + Cl (X = Et)", "ωB97M-V": 0.68, "PBE0-D3(BJ)": 0.74, "r²SCAN-D4": 0.74, "B2GP-PLYP-D3(BJ)": 0.62, "CCSD(T)": 0.66}, {"member": "e⁻ + Sn(nBu)Cl3 → Sn(nBu)Cl2⁻ + Cl (X = nBu, butyl)", "ωB97M-V": 0.7, "PBE0-D3(BJ)": 0.75, "r²SCAN-D4": 0.73, "B2GP-PLYP-D3(BJ)": 0.64}, {"member": "e⁻ + Sn(CH2tBu)Cl3 → Sn(CH2tBu)Cl2⁻ + Cl (X = CH2tBu, neopentyl)", "ωB97M-V": 0.69, "PBE0-D3(BJ)": 0.74, "r²SCAN-D4": 0.72, "B2GP-PLYP-D3(BJ)": 0.62}, {"member": "e⁻ + Sn(CH2SiMe3)Cl3 → Sn(CH2SiMe3)Cl2⁻ + Cl (X = CH2SiMe3, trimethylsilylmethyl)", "ωB97M-V": 0.59, "PBE0-D3(BJ)": 0.64, "r²SCAN-D4": 0.63, "B2GP-PLYP-D3(BJ)": 0.53}, {"member": "e⁻ + Sn(CH2Ph)Cl3 → Sn(CH2Ph)Cl2⁻ + Cl (X = CH2Ph, benzyl)", "ωB97M-V": 0.39, "PBE0-D3(BJ)": 0.41, "r²SCAN-D4": 0.38, "B2GP-PLYP-D3(BJ)": 0.31}, {"member": "e⁻ + SnPhCl3 → SnPhCl2⁻ + Cl (X = Ph)", "ωB97M-V": 0.45, "PBE0-D3(BJ)": 0.51, "r²SCAN-D4": 0.49, "B2GP-PLYP-D3(BJ)": 0.38}, {"member": "e⁻ + Sn(SiMe3)Cl3 → Sn(SiMe3)Cl2⁻ + Cl (X = SiMe3, trimethylsilyl)", "ωB97M-V": 0.94, "PBE0-D3(BJ)": 0.99, "r²SCAN-D4": 1.01, "B2GP-PLYP-D3(BJ)": 0.89}, {"member": "e⁻ + Sn(SiCl3)Cl3 → Sn(SiCl3)Cl2⁻ + Cl (X = SiCl3, trichlorosilyl)", "ωB97M-V": -0.26, "PBE0-D3(BJ)": -0.22, "r²SCAN-D4": -0.19, "B2GP-PLYP-D3(BJ)": -0.31}, {"member": "e⁻ + Sn(GeH3)Cl3 → Sn(GeH3)Cl2⁻ + Cl (X = GeH3, germyl)", "ωB97M-V": 0.39, "PBE0-D3(BJ)": 0.42, "r²SCAN-D4": 0.41, "B2GP-PLYP-D3(BJ)": 0.34, "CCSD(T)": 0.37}, {"member": "e⁻ + SnFCl3 → SnFCl2⁻ + Cl (X = F)", "ωB97M-V": -0.54, "PBE0-D3(BJ)": -0.51, "r²SCAN-D4": -0.49, "B2GP-PLYP-D3(BJ)": -0.64, "CCSD(T)": -0.53}, {"member": "e⁻ + SnCl4 → SnCl3⁻ + Cl (X = Cl)", "ωB97M-V": -0.53, "PBE0-D3(BJ)": -0.51, "r²SCAN-D4": -0.51, "B2GP-PLYP-D3(BJ)": -0.64, "CCSD(T)": -0.54}, {"member": "e⁻ + SnCl3Br → SnCl2Br⁻ + Cl (X = Br)", "ωB97M-V": -0.53, "PBE0-D3(BJ)": -0.51, "r²SCAN-D4": -0.51, "B2GP-PLYP-D3(BJ)": -0.64, "CCSD(T)": -0.54}, {"member": "e⁻ + SnCl3I → SnCl2I⁻ + Cl (X = I)", "ωB97M-V": -0.52, "PBE0-D3(BJ)": -0.5, "r²SCAN-D4": -0.5, "B2GP-PLYP-D3(BJ)": -0.6, "CCSD(T)": -0.52}, {"member": "e⁻ + SnCl3(NCO) → SnCl2(NCO)⁻ + Cl (X = NCO, isocyanato)", "ωB97M-V": -0.6, "PBE0-D3(BJ)": -0.57, "r²SCAN-D4": -0.57, "B2GP-PLYP-D3(BJ)": -0.71, "CCSD(T)": -0.62}, {"member": "e⁻ + SnCl3(NH2) → SnCl2(NH2)⁻ + Cl (X = NH2, amido)", "ωB97M-V": 0.2, "PBE0-D3(BJ)": 0.23, "r²SCAN-D4": 0.23, "B2GP-PLYP-D3(BJ)": 0.11, "CCSD(T)": 0.19}, {"member": "e⁻ + SnCl3(NHMe) → SnCl2(NHMe)⁻ + Cl (X = NHMe, methylamido)", "ωB97M-V": 0.2, "PBE0-D3(BJ)": 0.25, "r²SCAN-D4": 0.24, "B2GP-PLYP-D3(BJ)": 0.13, "CCSD(T)": 0.19}, {"member": "e⁻ + SnCl3(NHtBu) → SnCl2(NHtBu)⁻ + Cl (X = NHtBu, tert-butylamido)", "ωB97M-V": 0.25, "PBE0-D3(BJ)": 0.29, "r²SCAN-D4": 0.27, "B2GP-PLYP-D3(BJ)": 0.17}, {"member": "e⁻ + SnCl3(NMe2) → SnCl2(NMe2)⁻ + Cl (X = NMe2, dimethylamido)", "ωB97M-V": 0.16, "PBE0-D3(BJ)": 0.21, "r²SCAN-D4": 0.2, "B2GP-PLYP-D3(BJ)": 0.1, "CCSD(T)": 0.16}, {"member": "e⁻ + SnCl3(NEtMe) → SnCl2(NEtMe)⁻ + Cl (X = NEtMe, ethylmethylamido)", "ωB97M-V": 0.22, "PBE0-D3(BJ)": 0.26, "r²SCAN-D4": 0.25, "B2GP-PLYP-D3(BJ)": 0.14}, {"member": "e⁻ + SnCl3(NEt2) → SnCl2(NEt2)⁻ + Cl (X = NEt2, diethylamido)", "ωB97M-V": 0.27, "PBE0-D3(BJ)": 0.31, "r²SCAN-D4": 0.3, "B2GP-PLYP-D3(BJ)": 0.19}, {"member": "e⁻ + SnCl3(NiPr2) → SnCl2(NiPr2)⁻ + Cl (X = NiPr2, diisopropylamido)", "ωB97M-V": 0.24, "PBE0-D3(BJ)": 0.29, "r²SCAN-D4": 0.26, "B2GP-PLYP-D3(BJ)": 0.17}, {"member": "e⁻ + SnCl3(NC4H8) → SnCl2(NC4H8)⁻ + Cl (X = NC4H8, pyrrolidino)", "ωB97M-V": 0.16, "PBE0-D3(BJ)": 0.21, "r²SCAN-D4": 0.2, "B2GP-PLYP-D3(BJ)": 0.1}, {"member": "e⁻ + SnCl3(NSi2H6) → SnCl2(NSi2H6)⁻ + Cl (X = NSi2H6, disilylamido)", "ωB97M-V": -0.29, "PBE0-D3(BJ)": -0.25, "r²SCAN-D4": -0.29, "B2GP-PLYP-D3(BJ)": -0.33, "CCSD(T)": -0.29}, {"member": "e⁻ + SnCl3(OH) → SnCl2(OH)⁻ + Cl (X = OH, hydroxo)", "ωB97M-V": -0.22, "PBE0-D3(BJ)": -0.17, "r²SCAN-D4": -0.17, "B2GP-PLYP-D3(BJ)": -0.31, "CCSD(T)": -0.22}, {"member": "e⁻ + SnCl3(OMe) → SnCl2(OMe)⁻ + Cl (X = OMe, methoxo)", "ωB97M-V": -0.24, "PBE0-D3(BJ)": -0.19, "r²SCAN-D4": -0.18, "B2GP-PLYP-D3(BJ)": -0.31, "CCSD(T)": -0.23}, {"member": "e⁻ + SnCl3(OEt) → SnCl2(OEt)⁻ + Cl (X = OEt, ethoxo)", "ωB97M-V": -0.22, "PBE0-D3(BJ)": -0.17, "r²SCAN-D4": -0.17, "B2GP-PLYP-D3(BJ)": -0.3, "CCSD(T)": -0.23}, {"member": "e⁻ + SnCl3(OiPr) → SnCl2(OiPr)⁻ + Cl (X = OiPr, isopropoxo)", "ωB97M-V": -0.24, "PBE0-D3(BJ)": -0.19, "r²SCAN-D4": -0.18, "B2GP-PLYP-D3(BJ)": -0.31}, {"member": "e⁻ + SnCl3(OtBu) → SnCl2(OtBu)⁻ + Cl (X = OtBu, tert-butoxo)", "ωB97M-V": -0.14, "PBE0-D3(BJ)": -0.1, "r²SCAN-D4": -0.09, "B2GP-PLYP-D3(BJ)": -0.22}, {"member": "e⁻ + SnCl3(OCH2CF3) → SnCl2(OCH2CF3)⁻ + Cl (X = OCH2CF3, 2,2,2-trifluoroethoxo)", "ωB97M-V": -0.64, "PBE0-D3(BJ)": -0.61, "r²SCAN-D4": -0.58, "B2GP-PLYP-D3(BJ)": -0.73}, {"member": "e⁻ + SnCl3(OPh) → SnCl2(OPh)⁻ + Cl (X = OPh, phenoxo)", "ωB97M-V": -0.55, "PBE0-D3(BJ)": -0.53, "r²SCAN-D4": -0.53, "B2GP-PLYP-D3(BJ)": -0.64}, {"member": "e⁻ + SnCl3(OSiH3) → SnCl2(OSiH3)⁻ + Cl (X = OSiH3, siloxo)", "ωB97M-V": -0.48, "PBE0-D3(BJ)": -0.43, "r²SCAN-D4": -0.44, "B2GP-PLYP-D3(BJ)": -0.54, "CCSD(T)": -0.46}, {"member": "e⁻ + SnCl3(OSiMe3) → SnCl2(OSiMe3)⁻ + Cl (X = OSiMe3, trimethylsiloxo)", "ωB97M-V": -0.32, "PBE0-D3(BJ)": -0.26, "r²SCAN-D4": -0.27, "B2GP-PLYP-D3(BJ)": -0.4}, {"member": "e⁻ + SnCl3(SMe) → SnCl2(SMe)⁻ + Cl (X = SMe, methanethiolato)", "ωB97M-V": -0.04, "PBE0-D3(BJ)": -0.01, "r²SCAN-D4": 0.0, "B2GP-PLYP-D3(BJ)": -0.13, "CCSD(T)": -0.07}, {"member": "e⁻ + SnCl3(StBu) → SnCl2(StBu)⁻ + Cl (X = StBu, tert-butanethiolato)", "ωB97M-V": 0.05, "PBE0-D3(BJ)": 0.08, "r²SCAN-D4": 0.08, "B2GP-PLYP-D3(BJ)": -0.04}, {"member": "e⁻ + SnCl3(O2CH) → SnCl2(O2CH)⁻ (rearranged) + Cl (X = O2CH, formato)", "note": "SnCl2(O2CH)⁻ has 1 stretched or broken Sn–O bond (3.05 Å). So this value isn't comparable with an intact ion's.", "ωB97M-V": -0.47, "PBE0-D3(BJ)": -0.47, "r²SCAN-D4": -0.41, "B2GP-PLYP-D3(BJ)": -0.6, "CCSD(T)": -0.46}, {"member": "e⁻ + SnCl3(OAc) → SnCl2(OAc)⁻ (rearranged) + Cl (X = OAc, acetato)", "note": "SnCl2(OAc)⁻ has 1 stretched or broken Sn–O bond (2.99 Å). So this value isn't comparable with an intact ion's.", "ωB97M-V": -0.28, "PBE0-D3(BJ)": -0.26, "r²SCAN-D4": -0.21, "B2GP-PLYP-D3(BJ)": -0.41}, {"member": "e⁻ + SnCl3(acac) → SnCl2(acac)⁻ + Cl (X = acac, acetylacetonato)", "ωB97M-V": 0.09, "PBE0-D3(BJ)": 0.13, "r²SCAN-D4": 0.19, "B2GP-PLYP-D3(BJ)": -0.01}, {"member": "e⁻ + SnCl3(hfac) → SnCl2(hfac)⁻ + Cl (X = hfac, hexafluoroacetylacetonato)", "ωB97M-V": -0.86, "PBE0-D3(BJ)": -0.82, "r²SCAN-D4": -0.77, "B2GP-PLYP-D3(BJ)": -0.97}, {"member": "e⁻ + SnCl3(dmae) → SnCl2(dmae)⁻ (rearranged) + Cl (X = dmae, 2-dimethylaminoethoxo)", "note": "SnCl2(dmae)⁻ has 1 stretched or broken Sn–N bond (5.17 Å). So this value isn't comparable with an intact ion's.", "ωB97M-V": 0.42, "PBE0-D3(BJ)": 0.46, "r²SCAN-D4": 0.48, "B2GP-PLYP-D3(BJ)": 0.4}], "agreement": {"margin": 0.05, "all methods": {"on_each_member's_sign": {"agree": 40, "disagree": 0, "too_close_to_tell": 3}, "on_each_pair's_order": {"agree": 813, "disagree": 1, "too_close_to_tell": 89}}, "PBE0-D3(BJ) against ωB97M-V": {"on_each_member's_sign": {"agree": 41, "disagree": 0, "too_close_to_tell": 2}, "on_each_pair's_order": {"agree": 825, "disagree": 0, "too_close_to_tell": 78}, "mean_difference": 0.0379, "mean_absolute_difference_as_percent_of_the_mean_size": 9.7, "mean_absolute_difference_in_changes_between_members_as_percent_of_their_mean_size": 3.0}, "r²SCAN-D4 against ωB97M-V": {"on_each_member's_sign": {"agree": 41, "disagree": 0, "too_close_to_tell": 2}, "on_each_pair's_order": {"agree": 821, "disagree": 0, "too_close_to_tell": 82}, "mean_difference": 0.0395, "mean_absolute_difference_as_percent_of_the_mean_size": 10.3, "mean_absolute_difference_in_changes_between_members_as_percent_of_their_mean_size": 5.0}, "B2GP-PLYP-D3(BJ) against ωB97M-V": {"on_each_member's_sign": {"agree": 40, "disagree": 0, "too_close_to_tell": 3}, "on_each_pair's_order": {"agree": 822, "disagree": 0, "too_close_to_tell": 81}, "mean_difference": -0.0788, "mean_absolute_difference_as_percent_of_the_mean_size": 20.3, "mean_absolute_difference_in_changes_between_members_as_percent_of_their_mean_size": 4.8}, "CCSD(T) against ωB97M-V": {"on_each_member's_sign": {"agree": 19, "disagree": 0, "too_close_to_tell": 1}, "on_each_pair's_order": {"agree": 170, "disagree": 0, "too_close_to_tell": 20}, "mean_difference": -0.007, "mean_absolute_difference_as_percent_of_the_mean_size": 3.0, "mean_absolute_difference_in_changes_between_members_as_percent_of_their_mean_size": 2.9}}}]}